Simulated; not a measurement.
{"formula": "ZrZnInGa", "space_group": "Pmmm", "property": "Bader charges", "method": {"name": "r²SCAN, with Bader's analysis of the density", "program": "our DFT code", "known_error": "In our tests on over 100 crystals, our DFT code's and VASP's mean charges of an element differed by 0.01 e in the median, and by about 0.3 e at most, in perchlorates, where our DFT code's match a calculation with all the electrons."}, "notes": ["A Bader charge is not an oxidation state: in a salt it's usually smaller, and in an alloy it also counts how the atoms share the space.", "Our own script averages the atoms' charges, and gives any maximum of the density on a bond between two like atoms of a non-metal or metalloid to those atoms.", "Electrons between the atoms, as in an electride, count as an atom's unless the density has a maximum there."], "values": {"mean_charges_e": {"Zr": 1.23, "Zn": -0.34, "In": -0.31, "Ga": -0.59}, "mean_basin_volumes_Å3": {"Zr": 15.7, "Zn": 16.9, "In": 21.1, "Ga": 19.4}}, "structure": {"cell": {"a": 4.099, "b": 4.158, "c": 4.287}, "sites": [["Zr", "1a", 0, 0, 0], ["Zn", "1d", 0.5, 0, 0.5], ["In", "1g", 0, 0.5, 0.5], ["Ga", "1f", 0.5, 0.5, 0]], "relaxed_in": "r²SCAN", "starting_structure": "a calculated one from the Alexandria database"}, "ground_state": {"method": "r²SCAN", "program": "our DFT code", "energy_above_hull_meV_per_atom": 38, "magnetic_order": "none"}, "run_times": {"this_property": ["Our DFT code, r²SCAN single point with Bader charges (4 atoms, 2,904 k-points): 34 s on 4 vCPUs (AMD EPYC)."]}}